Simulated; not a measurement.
{"formula": "GeS2", "space_group": "P2_1/c", "property": "the gap in a hybrid made for molecules, with unscreened exchange at long range", "method": {"name": "a long-range corrected hybrid, starting from the crystal as relaxed in r²SCAN+rVV10", "program": "dft", "settings": {"hybrid": "LC-wPBE"}, "run_in": "LC-ωPBE", "as_run": ["The DFT code calculated the crystal as relaxed in r²SCAN+rVV10, with no atom moved, in LC-ωPBE, which has no exact exchange at short range and 100% at long range, on PBE."], "in_general": "CAM-B3LYP (Yanai et al., 2004) and LC-ωPBE (Vydrov and Scuseria, 2006) lack a crystal's screening. Spin–orbit coupling and zero-point motion are left out. Allowing for those, in our tests CAM-B3LYP's gaps were 1 to 3 eV too wide in semiconductors and main-group oxides, and LC-ωPBE's 4 to 5, reaching 5 and 7 with partly filled d shells. CAM-B3LYP was within about 1 eV in alkali halides and alkaline-earth fluorides. The DFT code gives the levels and the moments. Our own scripts find the band edges, taking levels between the k-mesh's points from a like hybrid of shorter range."}, "notes": ["The DFT code calculated the crystal as relaxed in r²SCAN+rVV10, with no atom moved, in LC-ωPBE, which has no exact exchange at short range and 100% at long range, on PBE."], "values": {"band_gap_by_LC-ωPBE_in_eV": 8.6}, "structure": {"cell": {"a": 6.719, "b": 16.122, "c": 11.445, "beta": 90.79}, "sites": [["Ge", "4e", 0.1576, 0.1527, 0.279], ["Ge", "4e", 0.1734, 0.6925, 0.7761], ["Ge", "4e", 0.329, 0.1516, 0.7208], ["Ge", "4e", 0.3399, 0.5026, 0.7045], ["S", "4e", 0.0731, 0.1691, 0.5998], ["S", "4e", 0.1686, 0.6772, 0.2133], ["S", "4e", 0.1763, 0.6091, 0.622], ["S", "4e", 0.2213, 0.0364, 0.3779], ["S", "4e", 0.2727, 0.1129, 0.1053], ["S", "4e", 0.3293, 0.2442, 0.8633], ["S", "4e", 0.3332, 0.0257, 0.8006], ["S", "4e", 0.4202, 0.6677, 0.9019]], "relaxed_in": "r²SCAN+rVV10", "starting_structure": "a measured one from the Crystallography Open Database"}, "notes_on_the_results": {"notes": ["Band gap (LC-ωPBE): 8.60 eV, direct, at Γ. r²SCAN+rVV10's own gap is 2.72 eV, and direct."]}, "run_times": {"this_calculation": ["LC-ωPBE single point (48 atoms, 4 k-points): 1.8 min on 32 vCPUs (AMD EPYC).", "The DFT code, double-range-separated hybrid single point with band energies (48 atoms, 4 k-points, bands at 8 k-points): 11 min on 32 vCPUs (Intel Xeon).", "Together these used 6.7 vCPU-hours."]}}